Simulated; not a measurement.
{"formula": "Pd2RhO4", "space_group": "C2/m", "property": "Bader charges", "method": {"name": "r²SCAN, with Bader's analysis of the density", "program": "our DFT code", "known_error": "In our tests on over 100 crystals, our DFT code's and VASP's mean charges of an element differed by 0.01 e in the median, and by about 0.3 e at most, in perchlorates, where our DFT code's match a calculation with all the electrons."}, "notes": ["Sites are numbered by element in the order of the structure's list, and are given only where an element's atoms differ by 0.05 e or more.", "A Bader charge is not an oxidation state: in a salt it's usually smaller, and in an alloy it also counts how the atoms share the space.", "Our own script averages the atoms' charges, and gives any maximum of the density on a bond between two like atoms of a non-metal or metalloid to those atoms.", "Electrons between the atoms, as in an electride, count as an atom's unless the density has a maximum there.", "The remaining notes are on the crystal's structure and ground state.", "Without a U, r²SCAN can turn an insulating oxide or halide with moments into a metal.", "r²SCAN can give a metal moments that are too large, or that the real one lacks, and can choose the wrong order."], "caution": "The crystal's structure or ground state is in some doubt; see the notes after the results.", "structure": {"cell": {"a": 12.13, "b": 3.12, "c": 4.374, "beta": 109.97}, "sites": [["Pd", "4i", 0.2945, 0, 0.3422], ["Rh", "2a", 0, 0, 0], ["O", "4i", 0.153, 0, 0.9294], ["O", "4i", 0.4427, 0, 0.7086]], "relaxed_in": "r²SCAN", "starting_structure": "a calculated one from the Alexandria database"}, "values": {"mean_charges_e": {"Pd": 0.89, "Rh": 1.64, "O": -0.85}, "charges_of_unlike_sites_e": {"O1": -0.88, "O2": -0.83}, "mean_basin_volumes_Å3": {"Pd": 13.3, "Rh": 11.1, "O": 10.0}}, "ground_state": {"method": "r²SCAN", "program": "our DFT code", "energy_above_hull_meV_per_atom": 109, "magnetic_order": "ferromagnetic", "kind_of_order_is_decided_in_this_method": false}, "notes_on_the_results": {"notes": ["The remaining notes are on the crystal's structure and ground state.", "The magnetic order is undecided, since the lowest states are too close to rank with confidence.", "The ground state leaves out spin–orbit coupling, which is strong on Rh, and can change or remove the moments, and with them the order and any gap."]}, "run_times": {"this_property": ["Our DFT code, r²SCAN single point with Bader charges (7 atoms, 1,536 k-points, spin-polarised): 19 s on 16 vCPUs (AMD EPYC)."]}}